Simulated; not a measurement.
{"material": "amorphous Ti₀.₈Pr₀.₂O₁.₉ on GaN", "family": "amorphous insulators on GaN and silicon carbide", "design": {"channel": "GaN", "host": "Ti", "guest": "Pr", "share": 0.2, "nitrogen": 0}, "what": "one periodic stack of amorphous Ti₀.₈Pr₀.₂O₁.₉ and GaN(0001), with two interfaces", "formula": "Ga120Pr8Ti32H18N120O85", "method": "Quenched from the melt with the learned potential PET-MAD, and partly relaxed in r²SCAN (our DFT code) with the channel's inner planes held. The barriers use this stack's line-up, HSE06 edges for the channel, and dielectric-dependent PBE0 edges for the vibrating glass. The channel is two mirrored halves, whose backs are capped with hydrogen and face each other across a gap.", "check_against_measurements": {"summary": "Barriers for holes were compared with 18 photoemission values from three groups, mostly of simple oxides on GaN. A change of insulator within one group's values was 0.63 eV off, against 1.03 eV for predicting no change, but among the metal oxides alone it was hardly better than predicting no change. Barriers for electrons failed the same check (1.6 eV off, no better than no change), and oxynitrides, the interface's own dipole and the other properties are unchecked.", "properties": {"barrier for holes": {"bar": "missed, with an error in a change of 0.63 eV, where 0.5 was allowed and predicting no change gives 1.03", "least_change_taken_as_resolved": "0.65 eV"}}, "failed": {"barrier for electrons": "an error in a change of 1.63 eV, against a bar of 0.50 and 1.60 for predicting no change"}}, "known_limit": "Against 12 measured cases on GaN and SiC, ten of this method's conduction edges were within about 0.8 eV, as often high as low. MgO's was about 3 eV too low, and that of an oxide of Al and Ti 1.5 eV too high. So a change in the barrier for electrons between insulators was no better than predicting none. Where our DFT code holds a lanthanide's 4f shell in the core, it uses pslibrary's PAW files with an added f projector. That projector was set by agreement with VASP, so a repeat in VASP isn't wholly independent.", "caveats": ["The learned potential treated Pr as La. DFT has Pr with its 4f shell in the core, so the edges leave out any 4f levels.", "By our own rule, a cell is partly crystallised if its cations' strongest Bragg peak is over half a perfect crystal's. Glassy ones have 0.15 to 0.4 of it, and some lie between.", "The hybrid's gaps of these glasses can miss those of real films by about 2 eV either way. Silica's is 9.9 eV against a measured 8.9 (Afanas'ev and Stesmans, 2000), and MgO's barriers on GaN are 2.3 eV for holes and 0.1 for electrons, against a measured 1.2 and 2.8 (Supardan and colleagues, 2019)."], "against_photoemission": "This very pair wasn't compared. In the check's TiO₂ on GaN, the insulator's conduction edge over the channel's valence edge is 0.53 eV above one group's measured value, and the barrier for holes is 0.34 eV above one group's measured value. This design may miss by another amount.", "quench_ps": 13.8, "partly_crystallised": false, "strongest_bragg_peak_of_the_cations": 0.203, "barriers_ev": {"electrons": 0.808, "holes": 0.729}, "r2scan_gap_at_one_k_point_ev": 2.427, "largest_force_left_ev_angstrom": 0.362, "structure_from_learned_potential": {"lattice_angstrom": [[9.567, 5.524, 0.0], [-9.567, 5.524, 0.0], [0.0, 0.0, 46.3]], "sites_fractional": [["Ga", 0.0021, 0.4999, 0.6078], ["Ga", 0.161, 0.8314, 0.605], ["Ga", 0.0012, 0.0013, 0.6064], ["Ga", 0.1668, 0.3331, 0.6055], ["Ga", 0.3332, 0.6665, 0.604], ["Ga", 0.3306, 0.1687, 0.6045], ["Ga", 0.4987, 0.5005, 0.6036], ["Ga", 0.6627, 0.8298, 0.6063], ["Ga", 0.4967, 0.9982, 0.6044], ["Ga", 0.6602, 0.328, 0.6068], ["Ga", 0.8316, 0.6682, 0.605], ["Ga", 0.8302, 0.1676, 0.6071], ["N", 0.1649, 0.6661, 0.5919], ["N", 0.3299, 0.9996, 0.5926], ["N", 0.1634, 0.1671, 0.5913], ["N", 0.332, 0.4994, 0.5911], ["N", 0.4988, 0.8331, 0.5913], ["N", 0.4999, 0.3332, 0.5911], ["N", 0.6655, 0.667, 0.591], ["N", 0.8311, 1.0, 0.5941], ["N", 0.664, 0.1656, 0.5919], ["N", 0.8317, 0.497, 0.5947], ["N", 0.9964, 0.8343, 0.5909], ["N", 0.9976, 0.3317, 0.5928], ["Ga", 0.166, 0.6663, 0.5498], ["Ga", 0.3328, 0.9998, 0.5499], ["Ga", 0.1659, 0.1667, 0.5496], ["Ga", 0.333, 0.4996, 0.5493], ["Ga", 0.5002, 0.8332, 0.5495], ["Ga", 0.5005, 0.3333, 0.5495], ["Ga", 0.6668, 0.6671, 0.5494], ["Ga", 0.8333, 0.0001, 0.5508], ["Ga", 0.6668, 0.1669, 0.5499], ["Ga", 0.8333, 0.4993, 0.5508], ["Ga", 0.9995, 0.8339, 0.5495], ["Ga", 0.9996, 0.3331, 0.5504], ["N", 0.0, 0.5, 0.5361], ["N", 0.1667, 0.8333, 0.5361], ["N", 0.0, 0.0, 0.5361], ["N", 0.1667, 0.3333, 0.5361], ["N", 0.3333, 0.6667, 0.5361], ["N", 0.3333, 0.1667, 0.5361], ["N", 0.5, 0.5, 0.5361], ["N", 0.6667, 0.8333, 0.5361], ["N", 0.5, 0.0, 0.5361], ["N", 0.6667, 0.3333, 0.5361], ["N", 0.8333, 0.6667, 0.5361], ["N", 0.8333, 0.1667, 0.5361], ["Ga", 0.0, 0.5, 0.4938], ["Ga", 0.1667, 0.8333, 0.4938], ["Ga", 0.0, 0.0, 0.4938], ["Ga", 0.1667, 0.3333, 0.4938], ["Ga", 0.3333, 0.6667, 0.4938], ["Ga", 0.3333, 0.1667, 0.4938], ["Ga", 0.5, 0.5, 0.4938], ["Ga", 0.6667, 0.8333, 0.4938], ["Ga", 0.5, 0.0, 0.4938], ["Ga", 0.6667, 0.3333, 0.4938], ["Ga", 0.8333, 0.6667, 0.4938], ["Ga", 0.8333, 0.1667, 0.4938], ["N", 0.1667, 0.6667, 0.48], ["N", 0.3333, 1.0, 0.48], ["N", 0.1667, 0.1667, 0.48], ["N", 0.3333, 0.5, 0.48], ["N", 0.5, 0.8333, 0.48], ["N", 0.5, 0.3333, 0.48], ["N", 0.6667, 0.6667, 0.48], ["N", 0.8333, 1.0, 0.48], ["N", 0.6667, 0.1667, 0.48], ["N", 0.8333, 0.5, 0.48], ["N", 0.0, 0.8333, 0.48], ["N", 1.0, 0.3333, 0.48], ["Ga", 0.1667, 0.6667, 0.4377], ["Ga", 0.3333, 1.0, 0.4377], ["Ga", 0.1667, 0.1667, 0.4377], ["Ga", 0.3333, 0.5, 0.4377], ["Ga", 0.5, 0.8333, 0.4377], ["Ga", 0.5, 0.3333, 0.4377], ["Ga", 0.6667, 0.6667, 0.4377], ["Ga", 0.8333, 1.0, 0.4377], ["Ga", 0.6667, 0.1667, 0.4377], ["Ga", 0.8333, 0.5, 0.4377], ["Ga", 0.0, 0.8333, 0.4377], ["Ga", 1.0, 0.3333, 0.4377], ["N", 0.0, 0.5, 0.4239], ["N", 0.1667, 0.8333, 0.4239], ["N", 0.0, 0.0, 0.4239], ["N", 0.1667, 0.3333, 0.4239], ["N", 0.3333, 0.6667, 0.4239], ["N", 0.3333, 0.1667, 0.4239], ["N", 0.5, 0.5, 0.4239], ["N", 0.6667, 0.8333, 0.4239], ["N", 0.5, 0.0, 0.4239], ["N", 0.6667, 0.3333, 0.4239], ["N", 0.8333, 0.6667, 0.4239], ["N", 0.8333, 0.1667, 0.4239], ["Ga", 0.0, 0.5, 0.3816], ["Ga", 0.1667, 0.8333, 0.3816], ["Ga", 0.0, 0.0, 0.3816], ["Ga", 0.1667, 0.3333, 0.3816], ["Ga", 0.3333, 0.6667, 0.3816], ["Ga", 0.3333, 0.1667, 0.3816], ["Ga", 0.5, 0.5, 0.3816], ["Ga", 0.6667, 0.8333, 0.3816], ["Ga", 0.5, 0.0, 0.3816], ["Ga", 0.6667, 0.3333, 0.3816], ["Ga", 0.8333, 0.6667, 0.3816], ["Ga", 0.8333, 0.1667, 0.3816], ["N", 0.1667, 0.6667, 0.3678], ["N", 0.3333, 1.0, 0.3678], ["N", 0.1667, 0.1667, 0.3678], ["N", 0.3333, 0.5, 0.3678], ["N", 0.5, 0.8333, 0.3678], ["N", 0.5, 0.3333, 0.3678], ["N", 0.6667, 0.6667, 0.3678], ["N", 0.8333, 1.0, 0.3678], ["N", 0.6667, 0.1667, 0.3678], ["N", 0.8333, 0.5, 0.3678], ["N", 0.0, 0.8333, 0.3678], ["N", 1.0, 0.3333, 0.3678], ["H", 0.3333, 1.0, 0.3458], ["H", 0.1667, 0.1667, 0.3458], ["H", 0.3333, 0.5, 0.3458], ["H", 0.5, 0.8333, 0.3458], ["H", 0.6667, 0.6667, 0.3458], ["H", 0.6667, 0.1667, 0.3458], ["H", 0.8333, 0.5, 0.3458], ["H", 0.0, 0.8333, 0.3458], ["H", 1.0, 0.3333, 0.3458], ["Ga", 0.9984, 0.4943, 0.0], ["Ga", 0.1651, 0.8281, 0.0002], ["Ga", 0.0004, 0.9953, 0.9983], ["Ga", 0.1637, 0.3259, 0.002], ["Ga", 0.3286, 0.6547, 0.0024], ["Ga", 0.3308, 0.1627, 0.0021], ["Ga", 0.4961, 0.4939, 0.9992], ["Ga", 0.6578, 0.8258, 0.9998], ["Ga", 0.495, 0.9942, 0.0018], ["Ga", 0.6616, 0.3267, 0.9996], ["Ga", 0.8292, 0.6638, 0.0023], ["Ga", 0.8331, 0.1605, 0.9961], ["N", 0.1636, 0.6614, 0.0138], ["N", 0.3302, 0.9956, 0.0149], ["N", 0.1625, 0.1593, 0.0147], ["N", 0.3315, 0.4913, 0.0153], ["N", 0.4935, 0.8269, 0.0149], ["N", 0.4989, 0.3295, 0.0139], ["N", 0.6605, 0.661, 0.014], ["N", 0.8309, 0.9929, 0.0117], ["N", 0.6665, 0.1623, 0.0123], ["N", 0.829, 0.4937, 0.0136], ["N", 0.9983, 0.8297, 0.0138], ["N", 0.9955, 0.3267, 0.0133], ["Ga", 0.1661, 0.6662, 0.0562], ["Ga", 0.333, 0.9993, 0.0566], ["Ga", 0.1658, 0.1653, 0.0565], ["Ga", 0.3337, 0.4988, 0.0568], ["Ga", 0.4996, 0.8326, 0.0566], ["Ga", 0.5005, 0.3335, 0.0561], ["Ga", 0.6653, 0.6659, 0.0561], ["Ga", 0.8334, 0.9995, 0.0548], ["Ga", 0.6677, 0.1666, 0.0553], ["Ga", 0.8328, 0.4989, 0.056], ["Ga", 0.0002, 0.8338, 0.056], ["Ga", 0.9987, 0.3321, 0.0557], ["N", 0.0, 0.5, 0.0699], ["N", 0.1667, 0.8333, 0.0699], ["N", 0.0, 0.0, 0.0699], ["N", 0.1667, 0.3333, 0.0699], ["N", 0.3333, 0.6667, 0.0699], ["N", 0.3333, 0.1667, 0.0699], ["N", 0.5, 0.5, 0.0699], ["N", 0.6667, 0.8333, 0.0699], ["N", 0.5, 0.0, 0.0699], ["N", 0.6667, 0.3333, 0.0699], ["N", 0.8333, 0.6667, 0.0699], ["N", 0.8333, 0.1667, 0.0699], ["Ga", 0.0, 0.5, 0.1122], ["Ga", 0.1667, 0.8333, 0.1122], ["Ga", 0.0, 0.0, 0.1122], ["Ga", 0.1667, 0.3333, 0.1122], ["Ga", 0.3333, 0.6667, 0.1122], ["Ga", 0.3333, 0.1667, 0.1122], ["Ga", 0.5, 0.5, 0.1122], ["Ga", 0.6667, 0.8333, 0.1122], ["Ga", 0.5, 0.0, 0.1122], ["Ga", 0.6667, 0.3333, 0.1122], ["Ga", 0.8333, 0.6667, 0.1122], ["Ga", 0.8333, 0.1667, 0.1122], ["N", 0.1667, 0.6667, 0.126], ["N", 0.3333, 1.0, 0.126], ["N", 0.1667, 0.1667, 0.126], ["N", 0.3333, 0.5, 0.126], ["N", 0.5, 0.8333, 0.126], ["N", 0.5, 0.3333, 0.126], ["N", 0.6667, 0.6667, 0.126], ["N", 0.8333, 1.0, 0.126], ["N", 0.6667, 0.1667, 0.126], ["N", 0.8333, 0.5, 0.126], ["N", 0.0, 0.8333, 0.126], ["N", 1.0, 0.3333, 0.126], ["Ga", 0.1667, 0.6667, 0.1683], ["Ga", 0.3333, 1.0, 0.1683], ["Ga", 0.1667, 0.1667, 0.1683], ["Ga", 0.3333, 0.5, 0.1683], ["Ga", 0.5, 0.8333, 0.1683], ["Ga", 0.5, 0.3333, 0.1683], ["Ga", 0.6667, 0.6667, 0.1683], ["Ga", 0.8333, 1.0, 0.1683], ["Ga", 0.6667, 0.1667, 0.1683], ["Ga", 0.8333, 0.5, 0.1683], ["Ga", 0.0, 0.8333, 0.1683], ["Ga", 1.0, 0.3333, 0.1683], ["N", 0.0, 0.5, 0.1821], ["N", 0.1667, 0.8333, 0.1821], ["N", 0.0, 0.0, 0.1821], ["N", 0.1667, 0.3333, 0.1821], ["N", 0.3333, 0.6667, 0.1821], ["N", 0.3333, 0.1667, 0.1821], ["N", 0.5, 0.5, 0.1821], ["N", 0.6667, 0.8333, 0.1821], ["N", 0.5, 0.0, 0.1821], ["N", 0.6667, 0.3333, 0.1821], ["N", 0.8333, 0.6667, 0.1821], ["N", 0.8333, 0.1667, 0.1821], ["Ga", 0.0, 0.5, 0.2244], ["Ga", 0.1667, 0.8333, 0.2244], ["Ga", 0.0, 0.0, 0.2244], ["Ga", 0.1667, 0.3333, 0.2244], ["Ga", 0.3333, 0.6667, 0.2244], ["Ga", 0.3333, 0.1667, 0.2244], ["Ga", 0.5, 0.5, 0.2244], ["Ga", 0.6667, 0.8333, 0.2244], ["Ga", 0.5, 0.0, 0.2244], ["Ga", 0.6667, 0.3333, 0.2244], ["Ga", 0.8333, 0.6667, 0.2244], ["Ga", 0.8333, 0.1667, 0.2244], ["N", 0.1667, 0.6667, 0.2382], ["N", 0.3333, 1.0, 0.2382], ["N", 0.1667, 0.1667, 0.2382], ["N", 0.3333, 0.5, 0.2382], ["N", 0.5, 0.8333, 0.2382], ["N", 0.5, 0.3333, 0.2382], ["N", 0.6667, 0.6667, 0.2382], ["N", 0.8333, 1.0, 0.2382], ["N", 0.6667, 0.1667, 0.2382], ["N", 0.8333, 0.5, 0.2382], ["N", 0.0, 0.8333, 0.2382], ["N", 1.0, 0.3333, 0.2382], ["H", 0.3333, 1.0, 0.2602], ["H", 0.1667, 0.1667, 0.2602], ["H", 0.3333, 0.5, 0.2602], ["H", 0.5, 0.8333, 0.2602], ["H", 0.6667, 0.6667, 0.2602], ["H", 0.6667, 0.1667, 0.2602], ["H", 0.8333, 0.5, 0.2602], ["H", 0.0, 0.8333, 0.2602], ["H", 1.0, 0.3333, 0.2602], ["O", 0.438, 0.476, 0.7382], ["Ti", 0.5059, 0.3589, 0.6657], ["O", 0.3083, 0.0851, 0.7804], ["O", 0.3029, 0.7363, 0.9144], ["O", 0.0707, 0.7146, 0.8446], ["Ti", 0.701, 0.6372, 0.8359], ["O", 0.5462, 0.3194, 0.7935], ["Ti", 0.8344, 0.5084, 0.9473], ["O", 0.4297, 0.2387, 0.8587], ["O", 0.0414, 0.0079, 0.9581], ["Ti", 0.1893, 0.5052, 0.6624], ["O", 0.7222, 0.6981, 0.8737], ["O", 0.9821, 0.5, 0.9604], ["O", 0.961, 0.4095, 0.8493], ["Ti", 0.3282, 0.9445, 0.7653], ["Ti", 0.7888, 0.291, 0.7343], ["Ti", 0.3975, 0.5912, 0.723], ["O", 0.1602, 0.4329, 0.9149], ["O", 0.3501, 0.0309, 0.7263], ["Ti", 0.4116, 0.1846, 0.818], ["O", 0.4769, 0.4667, 0.9592], ["O", 0.5002, 0.512, 0.8442], ["O", 0.9582, 0.422, 0.724], ["Ti", 0.3141, 0.4302, 0.8287], ["O", 0.5186, 0.8764, 0.8113], ["O", 0.5192, 0.5029, 0.6433], ["Pr", 0.93, 0.6654, 0.743], ["Ti", 0.6551, 0.054, 0.7902], ["Ti", 0.2919, 0.4636, 0.9395], ["O", 0.6588, 0.3372, 0.9573], ["Ti", 0.2311, 0.8709, 0.7062], ["O", 0.0323, 0.7414, 0.697], ["O", 0.1437, 0.2995, 0.7524], ["O", 0.2383, 0.0207, 0.84], ["Pr", 0.4592, 0.2768, 0.7417], ["O", 0.8244, 0.8005, 0.7521], ["O", 0.3381, 0.8028, 0.6905], ["O", 0.0413, 0.5014, 0.647], ["O", 0.5047, 0.9866, 0.6448], ["O", 0.8283, 0.6978, 0.6444], ["O", 0.5102, 0.0935, 0.8191], ["O", 0.1846, 0.7902, 0.7426], ["O", 0.3666, 0.275, 0.6934], ["O", 0.1857, 0.3554, 0.6455], ["O", 0.1178, 0.3515, 0.8124], ["O", 0.3313, 0.2059, 0.6431], ["Ti", 0.7472, 0.4066, 0.7899], ["Ti", 0.5697, 0.0072, 0.8473], ["Pr", 0.0633, 0.5518, 0.8919], ["O", 0.9844, 0.057, 0.7903], ["O", 0.1629, 0.9941, 0.6883], ["O", 0.4681, 0.7312, 0.7509], ["Ti", 0.8577, 0.2306, 0.8608], ["O", 0.448, 0.5964, 0.902], ["Pr", 0.7267, 0.9091, 0.7251], ["O", 0.2788, 0.6376, 0.8599], ["O", 0.3359, 0.1569, 0.9619], ["O", 0.6125, 0.284, 0.6471], ["O", 0.7549, 0.5201, 0.8236], ["O", 0.1175, 0.8138, 0.6433], ["O", 0.8022, 0.1832, 0.6467], ["O", 0.2996, 0.2827, 0.8069], ["Ti", 0.6766, 0.6721, 0.67], ["Ti", 0.0498, 0.3031, 0.7209], ["O", 0.8663, 0.5526, 0.9114], ["O", 0.7186, 0.4218, 0.7495], ["Ti", 0.857, 0.8671, 0.7898], ["O", 0.4854, 0.9731, 0.9618], ["O", 0.6357, 0.5046, 0.6888], ["O", 0.6266, 0.7968, 0.6455], ["O", 0.8192, 0.8078, 0.6906], ["Pr", 0.6922, 0.7004, 0.9242], ["O", 0.6065, 0.7916, 0.9616], ["Ti", 0.1866, 0.1526, 0.6717], ["O", 0.6669, 0.2348, 0.7035], ["Ti", 0.4697, 0.3141, 0.9346], ["O", 0.3577, 0.5886, 0.8044], ["O", 0.2144, 0.4876, 0.7032], ["O", 0.3278, 0.6259, 0.9624], ["Ti", 0.4109, 0.7527, 0.8839], ["O", 0.8892, 0.2792, 0.9005], ["O", 0.9905, 0.813, 0.7912], ["Pr", 0.6612, 0.1395, 0.9246], ["O", 0.8489, 0.8457, 0.8328], ["O", 0.9329, 0.5317, 0.7834], ["O", 0.3374, 0.6603, 0.6445], ["O", 0.0746, 0.1998, 0.6945], ["O", 0.8599, 0.1657, 0.7302], ["Ti", 0.6543, 0.1448, 0.6673], ["O", 0.6096, 0.8671, 0.8626], ["Ti", 0.1239, 0.8555, 0.821], ["Ti", 0.9999, 0.8333, 0.6665], ["O", 0.8441, 0.9219, 0.9055], ["O", 0.3187, 0.3154, 0.9161], ["O", 0.1759, 0.8489, 0.9603], ["O", 0.4042, 0.9366, 0.871], ["O", 0.4545, 0.1571, 0.9127], ["O", 0.7606, 0.2475, 0.7777], ["O", 0.5286, 0.6964, 0.6945], ["O", 0.5771, 0.4416, 0.9068], ["Ti", 0.1907, 0.9982, 0.9431], ["O", 0.837, 0.1517, 0.9567], ["O", 0.5169, 0.0137, 0.7627], ["O", 0.6649, 0.1515, 0.8728], ["O", 0.6529, 0.6953, 0.7999], ["O", 0.1706, 0.3218, 0.9625], ["O", 0.8163, 0.653, 0.9623], ["Ti", 0.4341, 0.4394, 0.883], ["O", 0.7168, 0.9404, 0.7761], ["O", 0.7495, 0.109, 0.8267], ["O", 0.2588, 0.3677, 0.8643], ["O", 0.6257, 0.9807, 0.6885], ["O", 0.1845, 0.9995, 0.903], ["O", 0.9231, 0.1055, 0.8661], ["Pr", 0.1201, 0.5713, 0.8133], ["Ti", 0.49, 0.8313, 0.668], ["Ti", 0.4541, 0.8116, 0.945], ["O", 0.2411, 0.821, 0.7983], ["Ti", 0.798, 0.9072, 0.8675], ["O", 0.0331, 0.0142, 0.6462], ["Ti", 0.5161, 0.7382, 0.7902], ["Ti", 0.1267, 0.2289, 0.7888], ["O", 0.5644, 0.889, 0.9147], ["Ti", 0.3405, 0.0668, 0.8787], ["Pr", 0.0086, 0.1709, 0.9205]]}, "structure_after_r2scan": {"lattice_angstrom": [[9.567, 5.524, 0.0], [-9.567, 5.524, 0.0], [0.0, 0.0, 46.3]], "sites_fractional": [["Ga", 0.005, 0.5032, 0.6083], ["Ga", 0.1628, 0.8347, 0.6057], ["Ga", 0.0042, 0.0055, 0.6071], ["Ga", 0.1698, 0.3369, 0.6059], ["Ga", 0.3357, 0.6707, 0.6046], ["Ga", 0.3336, 0.1728, 0.605], ["Ga", 0.5014, 0.5042, 0.6039], ["Ga", 0.665, 0.8336, 0.6065], ["Ga", 0.4998, 0.0025, 0.6048], ["Ga", 0.663, 0.332, 0.6068], ["Ga", 0.8344, 0.673, 0.6057], ["Ga", 0.8329, 0.1715, 0.6074], ["N", 0.1672, 0.6697, 0.5922], ["N", 0.3322, 0.003, 0.5929], ["N", 0.1664, 0.1708, 0.5915], ["N", 0.3345, 0.5035, 0.5914], ["N", 0.501, 0.837, 0.5915], ["N", 0.5026, 0.3371, 0.5912], ["N", 0.6682, 0.6708, 0.5912], ["N", 0.8339, 0.0038, 0.5943], ["N", 0.6668, 0.1695, 0.5919], ["N", 0.8347, 0.5015, 0.595], ["N", 0.999, 0.8383, 0.5912], ["N", 0.0005, 0.3352, 0.593], ["Ga", 0.1663, 0.6668, 0.5502], ["Ga", 0.3329, 0.0002, 0.5502], ["Ga", 0.1662, 0.1671, 0.5498], ["Ga", 0.3332, 0.5001, 0.5496], ["Ga", 0.5004, 0.8336, 0.5497], ["Ga", 0.5007, 0.3337, 0.5496], ["Ga", 0.6672, 0.6676, 0.5496], ["Ga", 0.8337, 0.0006, 0.551], ["Ga", 0.6671, 0.1673, 0.55], ["Ga", 0.8338, 0.5001, 0.5511], ["Ga", 0.9998, 0.8343, 0.5498], ["Ga", 0.0, 0.3335, 0.5506], ["N", 0.0, 0.5, 0.5361], ["N", 0.1667, 0.8333, 0.5361], ["N", 0.0, 0.0, 0.5361], ["N", 0.1667, 0.3333, 0.5361], ["N", 0.3333, 0.6667, 0.5361], ["N", 0.3333, 0.1667, 0.5361], ["N", 0.5, 0.5, 0.5361], ["N", 0.6667, 0.8333, 0.5361], ["N", 0.5, 0.0, 0.5361], ["N", 0.6667, 0.3333, 0.5361], ["N", 0.8333, 0.6667, 0.5361], ["N", 0.8333, 0.1667, 0.5361], ["Ga", 0.0, 0.5, 0.4938], ["Ga", 0.1667, 0.8333, 0.4938], ["Ga", 0.0, 0.0, 0.4938], ["Ga", 0.1667, 0.3333, 0.4938], ["Ga", 0.3333, 0.6667, 0.4938], ["Ga", 0.3333, 0.1667, 0.4938], ["Ga", 0.5, 0.5, 0.4938], ["Ga", 0.6667, 0.8333, 0.4938], ["Ga", 0.5, 0.0, 0.4938], ["Ga", 0.6667, 0.3333, 0.4938], ["Ga", 0.8333, 0.6667, 0.4938], ["Ga", 0.8333, 0.1667, 0.4938], ["N", 0.1667, 0.6667, 0.48], ["N", 0.3333, 1.0, 0.48], ["N", 0.1667, 0.1667, 0.48], ["N", 0.3333, 0.5, 0.48], ["N", 0.5, 0.8333, 0.48], ["N", 0.5, 0.3333, 0.48], ["N", 0.6667, 0.6667, 0.48], ["N", 0.8333, 1.0, 0.48], ["N", 0.6667, 0.1667, 0.48], ["N", 0.8333, 0.5, 0.48], ["N", 0.0, 0.8333, 0.48], ["N", 1.0, 0.3333, 0.48], ["Ga", 0.1667, 0.6667, 0.4377], ["Ga", 0.3333, 1.0, 0.4377], ["Ga", 0.1667, 0.1667, 0.4377], ["Ga", 0.3333, 0.5, 0.4377], ["Ga", 0.5, 0.8333, 0.4377], ["Ga", 0.5, 0.3333, 0.4377], ["Ga", 0.6667, 0.6667, 0.4377], ["Ga", 0.8333, 1.0, 0.4377], ["Ga", 0.6667, 0.1667, 0.4377], ["Ga", 0.8333, 0.5, 0.4377], ["Ga", 0.0, 0.8333, 0.4377], ["Ga", 1.0, 0.3333, 0.4377], ["N", 0.0, 0.5, 0.4239], ["N", 0.1667, 0.8333, 0.4239], ["N", 0.0, 0.0, 0.4239], ["N", 0.1667, 0.3333, 0.4239], ["N", 0.3333, 0.6667, 0.4239], ["N", 0.3333, 0.1667, 0.4239], ["N", 0.5, 0.5, 0.4239], ["N", 0.6667, 0.8333, 0.4239], ["N", 0.5, 0.0, 0.4239], ["N", 0.6667, 0.3333, 0.4239], ["N", 0.8333, 0.6667, 0.4239], ["N", 0.8333, 0.1667, 0.4239], ["Ga", 0.0, 0.5, 0.3816], ["Ga", 0.1667, 0.8333, 0.3816], ["Ga", 0.0, 0.0, 0.3816], ["Ga", 0.1667, 0.3333, 0.3816], ["Ga", 0.3333, 0.6667, 0.3816], ["Ga", 0.3333, 0.1667, 0.3816], ["Ga", 0.5, 0.5, 0.3816], ["Ga", 0.6667, 0.8333, 0.3816], ["Ga", 0.5, 0.0, 0.3816], ["Ga", 0.6667, 0.3333, 0.3816], ["Ga", 0.8333, 0.6667, 0.3816], ["Ga", 0.8333, 0.1667, 0.3816], ["N", 0.1667, 0.6667, 0.3678], ["N", 0.3333, 1.0, 0.3678], ["N", 0.1667, 0.1667, 0.3678], ["N", 0.3333, 0.5, 0.3678], ["N", 0.5, 0.8333, 0.3678], ["N", 0.5, 0.3333, 0.3678], ["N", 0.6667, 0.6667, 0.3678], ["N", 0.8333, 1.0, 0.3678], ["N", 0.6667, 0.1667, 0.3678], ["N", 0.8333, 0.5, 0.3678], ["N", 0.0, 0.8333, 0.3678], ["N", 1.0, 0.3333, 0.3678], ["H", 0.3333, 1.0, 0.3458], ["H", 0.1667, 0.1667, 0.3458], ["H", 0.3333, 0.5, 0.3458], ["H", 0.5, 0.8333, 0.3458], ["H", 0.6667, 0.6667, 0.3458], ["H", 0.6667, 0.1667, 0.3458], ["H", 0.8333, 0.5, 0.3458], ["H", 0.0, 0.8333, 0.3458], ["H", 1.0, 0.3333, 0.3458], ["Ga", 0.0009, 0.4976, 1.0], ["Ga", 0.1672, 0.8317, 0.9998], ["Ga", 0.0032, 0.9995, 0.9983], ["Ga", 0.1672, 0.3299, 0.0009], ["Ga", 0.3315, 0.6582, 0.0014], ["Ga", 0.3337, 0.1658, 0.0019], ["Ga", 0.4988, 0.4969, 0.9993], ["Ga", 0.661, 0.8286, 0.9994], ["Ga", 0.4973, 0.9968, 0.0015], ["Ga", 0.6651, 0.3302, 0.9993], ["Ga", 0.8311, 0.6662, 0.0022], ["Ga", 0.8351, 0.1633, 0.9964], ["N", 0.1668, 0.665, 0.0134], ["N", 0.3324, 0.9981, 0.0147], ["N", 0.1657, 0.1635, 0.0145], ["N", 0.3337, 0.4949, 0.0149], ["N", 0.4963, 0.8294, 0.0146], ["N", 0.5019, 0.3322, 0.014], ["N", 0.6629, 0.6639, 0.0141], ["N", 0.8334, 0.9958, 0.0119], ["N", 0.6684, 0.165, 0.0124], ["N", 0.8317, 0.4966, 0.0138], ["N", 0.0005, 0.8327, 0.0136], ["N", 0.9988, 0.33, 0.0131], ["Ga", 0.1667, 0.6667, 0.0559], ["Ga", 0.3332, 0.9996, 0.0564], ["Ga", 0.1661, 0.166, 0.0563], ["Ga", 0.3337, 0.4992, 0.0564], ["Ga", 0.4997, 0.8327, 0.0563], ["Ga", 0.5008, 0.3338, 0.056], ["Ga", 0.6655, 0.6663, 0.056], ["Ga", 0.8336, 0.9997, 0.0548], ["Ga", 0.6678, 0.167, 0.0553], ["Ga", 0.8329, 0.4991, 0.056], ["Ga", 0.0005, 0.8342, 0.0559], ["Ga", 0.9993, 0.3325, 0.0555], ["N", 0.0, 0.5, 0.0699], ["N", 0.1667, 0.8333, 0.0699], ["N", 0.0, 0.0, 0.0699], ["N", 0.1667, 0.3333, 0.0699], ["N", 0.3333, 0.6667, 0.0699], ["N", 0.3333, 0.1667, 0.0699], ["N", 0.5, 0.5, 0.0699], ["N", 0.6667, 0.8333, 0.0699], ["N", 0.5, 0.0, 0.0699], ["N", 0.6667, 0.3333, 0.0699], ["N", 0.8333, 0.6667, 0.0699], ["N", 0.8333, 0.1667, 0.0699], ["Ga", 0.0, 0.5, 0.1122], ["Ga", 0.1667, 0.8333, 0.1122], ["Ga", 0.0, 0.0, 0.1122], ["Ga", 0.1667, 0.3333, 0.1122], ["Ga", 0.3333, 0.6667, 0.1122], ["Ga", 0.3333, 0.1667, 0.1122], ["Ga", 0.5, 0.5, 0.1122], ["Ga", 0.6667, 0.8333, 0.1122], ["Ga", 0.5, 0.0, 0.1122], ["Ga", 0.6667, 0.3333, 0.1122], ["Ga", 0.8333, 0.6667, 0.1122], ["Ga", 0.8333, 0.1667, 0.1122], ["N", 0.1667, 0.6667, 0.126], ["N", 0.3333, 1.0, 0.126], ["N", 0.1667, 0.1667, 0.126], ["N", 0.3333, 0.5, 0.126], ["N", 0.5, 0.8333, 0.126], ["N", 0.5, 0.3333, 0.126], ["N", 0.6667, 0.6667, 0.126], ["N", 0.8333, 1.0, 0.126], ["N", 0.6667, 0.1667, 0.126], ["N", 0.8333, 0.5, 0.126], ["N", 0.0, 0.8333, 0.126], ["N", 1.0, 0.3333, 0.126], ["Ga", 0.1667, 0.6667, 0.1683], ["Ga", 0.3333, 1.0, 0.1683], ["Ga", 0.1667, 0.1667, 0.1683], ["Ga", 0.3333, 0.5, 0.1683], ["Ga", 0.5, 0.8333, 0.1683], ["Ga", 0.5, 0.3333, 0.1683], ["Ga", 0.6667, 0.6667, 0.1683], ["Ga", 0.8333, 1.0, 0.1683], ["Ga", 0.6667, 0.1667, 0.1683], ["Ga", 0.8333, 0.5, 0.1683], ["Ga", 0.0, 0.8333, 0.1683], ["Ga", 1.0, 0.3333, 0.1683], ["N", 0.0, 0.5, 0.1821], ["N", 0.1667, 0.8333, 0.1821], ["N", 0.0, 0.0, 0.1821], ["N", 0.1667, 0.3333, 0.1821], ["N", 0.3333, 0.6667, 0.1821], ["N", 0.3333, 0.1667, 0.1821], ["N", 0.5, 0.5, 0.1821], ["N", 0.6667, 0.8333, 0.1821], ["N", 0.5, 0.0, 0.1821], ["N", 0.6667, 0.3333, 0.1821], ["N", 0.8333, 0.6667, 0.1821], ["N", 0.8333, 0.1667, 0.1821], ["Ga", 0.0, 0.5, 0.2244], ["Ga", 0.1667, 0.8333, 0.2244], ["Ga", 0.0, 0.0, 0.2244], ["Ga", 0.1667, 0.3333, 0.2244], ["Ga", 0.3333, 0.6667, 0.2244], ["Ga", 0.3333, 0.1667, 0.2244], ["Ga", 0.5, 0.5, 0.2244], ["Ga", 0.6667, 0.8333, 0.2244], ["Ga", 0.5, 0.0, 0.2244], ["Ga", 0.6667, 0.3333, 0.2244], ["Ga", 0.8333, 0.6667, 0.2244], ["Ga", 0.8333, 0.1667, 0.2244], ["N", 0.1667, 0.6667, 0.2382], ["N", 0.3333, 1.0, 0.2382], ["N", 0.1667, 0.1667, 0.2382], ["N", 0.3333, 0.5, 0.2382], ["N", 0.5, 0.8333, 0.2382], ["N", 0.5, 0.3333, 0.2382], ["N", 0.6667, 0.6667, 0.2382], ["N", 0.8333, 1.0, 0.2382], ["N", 0.6667, 0.1667, 0.2382], ["N", 0.8333, 0.5, 0.2382], ["N", 0.0, 0.8333, 0.2382], ["N", 1.0, 0.3333, 0.2382], ["H", 0.3333, 1.0, 0.2602], ["H", 0.1667, 0.1667, 0.2602], ["H", 0.3333, 0.5, 0.2602], ["H", 0.5, 0.8333, 0.2602], ["H", 0.6667, 0.6667, 0.2602], ["H", 0.6667, 0.1667, 0.2602], ["H", 0.8333, 0.5, 0.2602], ["H", 0.0, 0.8333, 0.2602], ["H", 1.0, 0.3333, 0.2602], ["O", 0.4502, 0.493, 0.7383], ["Ti", 0.5153, 0.3709, 0.6658], ["O", 0.3262, 0.1191, 0.7806], ["O", 0.3131, 0.7416, 0.9124], ["O", 0.0899, 0.7404, 0.8465], ["Ti", 0.7149, 0.6625, 0.8356], ["O", 0.5614, 0.3461, 0.793], ["Ti", 0.8414, 0.5155, 0.9462], ["O", 0.4448, 0.2703, 0.8605], ["O", 0.0453, 0.0193, 0.9583], ["Ti", 0.1971, 0.5124, 0.6628], ["O", 0.7415, 0.7191, 0.8735], ["O", 0.9876, 0.5086, 0.9605], ["O", 0.9724, 0.431, 0.8505], ["Ti", 0.3426, 0.9731, 0.766], ["Ti", 0.8023, 0.3102, 0.734], ["Ti", 0.4091, 0.6083, 0.7236], ["O", 0.1694, 0.4408, 0.9135], ["O", 0.3603, 0.0537, 0.7271], ["Ti", 0.4269, 0.2133, 0.817], ["O", 0.4852, 0.4743, 0.9596], ["O", 0.5143, 0.5392, 0.8449], ["O", 0.9726, 0.4395, 0.7236], ["Ti", 0.3254, 0.4652, 0.8306], ["O", 0.5333, 0.9028, 0.8117], ["O", 0.5262, 0.5137, 0.6434], ["Pr", 0.9463, 0.6922, 0.7452], ["Ti", 0.6727, 0.0801, 0.7916], ["Ti", 0.3028, 0.4736, 0.9376], ["O", 0.6657, 0.3412, 0.9573], ["Ti", 0.241, 0.89, 0.7074], ["O", 0.0427, 0.762, 0.6988], ["O", 0.1562, 0.3276, 0.7537], ["O", 0.2531, 0.0515, 0.8404], ["Pr", 0.4827, 0.2999, 0.7409], ["O", 0.8441, 0.8285, 0.7529], ["O", 0.348, 0.8219, 0.6913], ["O", 0.0481, 0.5059, 0.6472], ["O", 0.513, 0.998, 0.645], ["O", 0.8351, 0.7109, 0.6448], ["O", 0.5232, 0.1218, 0.8208], ["O", 0.1996, 0.813, 0.744], ["O", 0.3756, 0.2892, 0.6934], ["O", 0.1944, 0.3617, 0.6459], ["O", 0.1325, 0.3808, 0.8139], ["O", 0.3402, 0.2156, 0.6433], ["Ti", 0.7638, 0.4319, 0.7896], ["Ti", 0.5719, 0.0203, 0.8481], ["Pr", 0.075, 0.5671, 0.8922], ["O", 0.0077, 0.0852, 0.792], ["O", 0.1723, 0.01, 0.6886], ["O", 0.4938, 0.7578, 0.7498], ["Ti", 0.865, 0.2511, 0.8624], ["O", 0.4624, 0.6096, 0.9033], ["Pr", 0.7336, 0.9233, 0.7257], ["O", 0.297, 0.6381, 0.8578], ["O", 0.3409, 0.163, 0.9619], ["O", 0.6208, 0.2947, 0.6471], ["O", 0.7682, 0.5458, 0.8228], ["O", 0.1223, 0.8228, 0.644], ["O", 0.8093, 0.1928, 0.6469], ["O", 0.318, 0.3188, 0.8084], ["Ti", 0.684, 0.6853, 0.6702], ["Ti", 0.0608, 0.3209, 0.7216], ["O", 0.8852, 0.5803, 0.9116], ["O", 0.7376, 0.4497, 0.7493], ["Ti", 0.8753, 0.8972, 0.7906], ["O", 0.4914, 0.9776, 0.9616], ["O", 0.642, 0.5162, 0.6889], ["O", 0.632, 0.8074, 0.6457], ["O", 0.8252, 0.8212, 0.691], ["Pr", 0.7041, 0.7073, 0.9238], ["O", 0.6169, 0.8004, 0.9608], ["Ti", 0.1975, 0.1694, 0.672], ["O", 0.675, 0.2519, 0.7039], ["Ti", 0.4799, 0.3251, 0.935], ["O", 0.3694, 0.6169, 0.8026], ["O", 0.2279, 0.5054, 0.7034], ["O", 0.3356, 0.6341, 0.9614], ["Ti", 0.4277, 0.7464, 0.8841], ["O", 0.8927, 0.303, 0.9024], ["O", 0.004, 0.8353, 0.7927], ["Pr", 0.6628, 0.1462, 0.9247], ["O", 0.8597, 0.8736, 0.8331], ["O", 0.9506, 0.5533, 0.7841], ["O", 0.3421, 0.6698, 0.6451], ["O", 0.0881, 0.2179, 0.6954], ["O", 0.8696, 0.1827, 0.7301], ["Ti", 0.6628, 0.1567, 0.6677], ["O", 0.6174, 0.8791, 0.8624], ["Ti", 0.1383, 0.8808, 0.8227], ["Ti", 0.0081, 0.8482, 0.6673], ["O", 0.8509, 0.9364, 0.907], ["O", 0.3322, 0.327, 0.9157], ["O", 0.1778, 0.8573, 0.9603], ["O", 0.4098, 0.9586, 0.8705], ["O", 0.4649, 0.1712, 0.9128], ["O", 0.7726, 0.2706, 0.7771], ["O", 0.5374, 0.711, 0.6946], ["O", 0.5926, 0.4547, 0.9078], ["Ti", 0.1933, 0.0077, 0.9431], ["O", 0.8387, 0.1588, 0.9571], ["O", 0.5282, 0.0383, 0.7641], ["O", 0.6718, 0.1645, 0.8737], ["O", 0.6667, 0.7217, 0.7999], ["O", 0.1786, 0.3322, 0.9616], ["O", 0.8172, 0.6542, 0.9624], ["Ti", 0.4488, 0.4321, 0.8805], ["O", 0.7347, 0.9685, 0.7765], ["O", 0.7622, 0.1346, 0.8273], ["O", 0.2753, 0.3833, 0.8651], ["O", 0.6337, 0.995, 0.6888], ["O", 0.1937, 0.0115, 0.9031], ["O", 0.9296, 0.1266, 0.8687], ["Pr", 0.1364, 0.6004, 0.8146], ["Ti", 0.4965, 0.8436, 0.6687], ["Ti", 0.4653, 0.8189, 0.9442], ["O", 0.2544, 0.8493, 0.7996], ["Ti", 0.8075, 0.9265, 0.8688], ["O", 0.0398, 0.0252, 0.6467], ["Ti", 0.531, 0.764, 0.7899], ["Ti", 0.1456, 0.2603, 0.7903], ["O", 0.5714, 0.9018, 0.9137], ["Ti", 0.3489, 0.0852, 0.8789], ["Pr", 0.0086, 0.1856, 0.9224]]}, "definitions": "The barrier for holes is the channel's valence edge less the insulator's, and that for electrons is the insulator's conduction edge less the channel's. By our own rule, the glass's valence edge passes over one filled level for every 20 anions, which in oxides usually puts it 0.2 to 0.7 eV under the highest, and with nitrogen can put it further. Its conduction edge passes over up to as many empty levels that are spread over fewer than ten atoms.", "run_times": ["r²SCAN and HSE06 on the channel's crystal in our DFT code (4 atoms): 11 s on 16 vCPUs (Intel Xeon).", "melt, quench and vibrations of the glass with PET-MAD, 6 runs (116 atoms): 2,429 to 2,901 s each on 4 vCPUs (AMD EPYC).", "r²SCAN relaxation of the glass in our DFT code, 6 runs (116 atoms): 364 to 1,298 s each on 16 vCPUs (Intel Xeon).", "levels of the glass in our DFT code, once with HSE06 and twice with dielectric-dependent PBE0, 6 runs (116 atoms): 643 to 965 s each on 16 vCPUs (Intel Xeon).", "melt and quench of the insulator on the channel with PET-MAD, 10 runs (293 atoms): 763 to 1,952 s each on 16 vCPUs (AMD EPYC, Intel Xeon).", "r²SCAN relaxation of the stack in our DFT code, 10 runs (383 atoms): 670 to 1,276 s each on 16 vCPUs (Intel Xeon)."]}